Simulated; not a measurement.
{"series": "Core levels after adsorption of Ru(EtCp)2 on the close-packed faces of bare metals", "what_changes": "the metal", "about": "These values are gathered from the members' own records, and the series may have further members that aren't given here. A pair of members is compared in the methods that have both. The methods disagree on it if two put it in opposite orders, each by more than any stated margin, and it's otherwise too close to tell if one is within that margin. Signs are counted likewise. A percentage is null where the mean size is within the margin. Agreement between methods doesn't show that they're right.", "quantities": [{"quantity": "Ru 3d5/2 binding energy from the Fermi level, in eV", "methods_and_checks": ["Plane-wave PAW DFT in VASP 6.6.1, as the difference of total energies with and without a core hole, corrected on a surface for the hole's periodic images. Each functional takes the same structure, which r²SCAN+rVV10 in our DFT code relaxed, mostly from a learned potential's proposal. Each element's binding energies are tied to one measured line, so the functionals' agreement on their size shows little, and it's their changes between members that test them. The runs have a frozen core, and on our test molecules r²SCAN's 2p shifts of Al, Si, P and S were on average 6 to 7% larger than all-electron PySCF's, by up to 0.6 eV, and some metals' were off by as large a share or more. A small shift whose initial- and final-state parts nearly cancel can be off by a larger one. A member with unlike atoms of an element gives the sort that its note names. Unless the quantity names an element, that atom can be of another element from one member to the next, as the one that binds comes first. Outside metals each face has its own zero, its vacuum level, so a change of binding energy between faces includes that of their potentials, and spectra wouldn't show it as it stands. Members can differ in their site and coverage, and their own records have the known errors."], "members": [{"member": "bare Mo(110)", "note": "3d5/2 of Ru in Ru(EtCp)2, bonded to 6 C, and to 4 Mo of the surface; its own record has a doubt; its sort is unchecked against measurements", "r²SCAN": 279.92, "RPBE": 279.9, "PBEsol": 279.88}, {"member": "bare Ru(0001)", "note": "3d5/2 of Ru in Ru(EtCp)2, bonded to 7 C, and to 3 Ru of the surface; its own record has a doubt; its sort is unchecked against measurements", "r²SCAN": 279.84, "RPBE": 279.84, "PBEsol": 279.83}, {"member": "bare Rh(111)", "note": "3d5/2 of Ru in Ru(EtCp)2, bonded to H and 6 C, and to 3 Rh of the surface; its own record has a doubt; its sort is unchecked against measurements", "r²SCAN": 279.67, "RPBE": 279.65, "PBEsol": 279.65}, {"member": "bare Pd(111)", "note": "3d5/2 of Ru in Ru(EtCp)2, bonded to 7 C, and to 3 Pd of the surface; its own record has a doubt; its sort is unchecked against measurements", "r²SCAN": 279.8, "RPBE": 279.79, "PBEsol": 279.77}, {"member": "bare W(110)", "note": "3d5/2 of Ru in Ru(EtCp)2, bonded to 6 C, and to 4 W of the surface; its own record has a doubt; its sort is unchecked against measurements", "r²SCAN": 279.99, "RPBE": 279.96, "PBEsol": 279.94}, {"member": "bare Ir(111)", "note": "3d5/2 of Ru in Ru(EtCp)2, bonded to 6 C, and to 3 Ir of the surface; its own record has a doubt; its sort is unchecked against measurements", "r²SCAN": 280.06, "RPBE": 280.01, "PBEsol": 279.98}], "agreement": {"margin": 0.1, "all methods": {"on_each_member's_sign": {"agree": 6, "disagree": 0}, "on_each_pair's_order": {"agree": 10, "disagree": 0, "too_close_to_tell": 5}}, "RPBE against r²SCAN": {"on_each_member's_sign": {"agree": 6, "disagree": 0}, "on_each_pair's_order": {"agree": 11, "disagree": 0, "too_close_to_tell": 4}, "mean_difference": -0.0217, "mean_absolute_difference_as_percent_of_the_mean_size": 0.0, "mean_absolute_difference_in_changes_between_members_as_percent_of_their_mean_size": 11.9}, "PBEsol against r²SCAN": {"on_each_member's_sign": {"agree": 6, "disagree": 0}, "on_each_pair's_order": {"agree": 10, "disagree": 0, "too_close_to_tell": 5}, "mean_difference": -0.0383, "mean_absolute_difference_as_percent_of_the_mean_size": 0.0, "mean_absolute_difference_in_changes_between_members_as_percent_of_their_mean_size": 17.3}}}, {"quantity": "shift from free Ru(EtCp)2's Ru bonded to 10 C, in eV", "methods_and_checks": ["Plane-wave PAW DFT in VASP 6.6.1, as the difference of total energies with and without a core hole, corrected on a surface for the hole's periodic images. Each functional takes the same structure, which r²SCAN+rVV10 in our DFT code relaxed, mostly from a learned potential's proposal. Each element's binding energies are tied to one measured line, so the functionals' agreement on their size shows little, and it's their changes between members that test them. The runs have a frozen core, and on our test molecules r²SCAN's 2p shifts of Al, Si, P and S were on average 6 to 7% larger than all-electron PySCF's, by up to 0.6 eV, and some metals' were off by as large a share or more. A small shift whose initial- and final-state parts nearly cancel can be off by a larger one. A member with unlike atoms of an element gives the sort that its note names. Unless the quantity names an element, that atom can be of another element from one member to the next, as the one that binds comes first. Outside metals each face has its own zero, its vacuum level, so a change of binding energy between faces includes that of their potentials, and spectra wouldn't show it as it stands. Members can differ in their site and coverage, and their own records have the known errors."], "members": [{"member": "bare Mo(110)", "note": "3d5/2 of Ru in Ru(EtCp)2, bonded to 6 C, and to 4 Mo of the surface; counted from free Ru(EtCp)2's Ru bonded to 10 C; its own record has a doubt; its sort is unchecked against measurements", "r²SCAN": -0.93, "RPBE": -1.03, "PBEsol": -0.81}, {"member": "bare Ru(0001)", "note": "3d5/2 of Ru in Ru(EtCp)2, bonded to 7 C, and to 3 Ru of the surface; counted from free Ru(EtCp)2's Ru bonded to 10 C; its own record has a doubt; its sort is unchecked against measurements", "r²SCAN": -0.59, "RPBE": -0.67, "PBEsol": -0.42}, {"member": "bare Rh(111)", "note": "3d5/2 of Ru in Ru(EtCp)2, bonded to H and 6 C, and to 3 Rh of the surface; counted from free Ru(EtCp)2's Ru bonded to 10 C; its own record has a doubt; its sort is unchecked against measurements", "r²SCAN": -0.68, "RPBE": -0.75, "PBEsol": -0.49}, {"member": "bare Pd(111)", "note": "3d5/2 of Ru in Ru(EtCp)2, bonded to 7 C, and to 3 Pd of the surface; counted from free Ru(EtCp)2's Ru bonded to 10 C; its own record has a doubt; its sort is unchecked against measurements", "r²SCAN": -0.4, "RPBE": -0.5, "PBEsol": -0.26}, {"member": "bare W(110)", "note": "3d5/2 of Ru in Ru(EtCp)2, bonded to 6 C, and to 4 W of the surface; counted from free Ru(EtCp)2's Ru bonded to 10 C; its own record has a doubt; its sort is unchecked against measurements", "r²SCAN": -0.57, "RPBE": -0.73, "PBEsol": -0.57}, {"member": "bare Ir(111)", "note": "3d5/2 of Ru in Ru(EtCp)2, bonded to 6 C, and to 3 Ir of the surface; counted from free Ru(EtCp)2's Ru bonded to 10 C; its own record has a doubt; its sort is unchecked against measurements", "r²SCAN": 0.14, "RPBE": -0.01, "PBEsol": 0.2}], "agreement": {"margin": 0.1, "all methods": {"on_each_member's_sign": {"agree": 5, "disagree": 0, "too_close_to_tell": 1}, "on_each_pair's_order": {"agree": 12, "disagree": 0, "too_close_to_tell": 3}}, "RPBE against r²SCAN": {"on_each_member's_sign": {"agree": 5, "disagree": 0, "too_close_to_tell": 1}, "on_each_pair's_order": {"agree": 12, "disagree": 0, "too_close_to_tell": 3}, "mean_difference": -0.11, "mean_absolute_difference_as_percent_of_the_mean_size": 19.9, "mean_absolute_difference_in_changes_between_members_as_percent_of_their_mean_size": 10.6}, "PBEsol against r²SCAN": {"on_each_member's_sign": {"agree": 6, "disagree": 0}, "on_each_pair's_order": {"agree": 12, "disagree": 0, "too_close_to_tell": 3}, "mean_difference": 0.113, "mean_absolute_difference_as_percent_of_the_mean_size": 20.5, "mean_absolute_difference_in_changes_between_members_as_percent_of_their_mean_size": 20.9}}}, {"quantity": "C 1s binding energy from the Fermi level, in eV", "methods_and_checks": ["Plane-wave PAW DFT in VASP 6.6.1, as the difference of total energies with and without a core hole, corrected on a surface for the hole's periodic images. Each functional takes the same structure, which r²SCAN+rVV10 in our DFT code relaxed, mostly from a learned potential's proposal. Each element's binding energies are tied to one measured line, so the functionals' agreement on their size shows little, and it's their changes between members that test them. The runs have a frozen core, and on our test molecules r²SCAN's 2p shifts of Al, Si, P and S were on average 6 to 7% larger than all-electron PySCF's, by up to 0.6 eV, and some metals' were off by as large a share or more. A small shift whose initial- and final-state parts nearly cancel can be off by a larger one. A member with unlike atoms of an element gives the sort that its note names. Unless the quantity names an element, that atom can be of another element from one member to the next, as the one that binds comes first. Outside metals each face has its own zero, its vacuum level, so a change of binding energy between faces includes that of their potentials, and spectra wouldn't show it as it stands. Members can differ in their site and coverage, and their own records have the known errors."], "members": [{"member": "bare Mo(110)", "note": "1s of C in Ru(EtCp)2, bonded to H and 2 C, and to 3 Mo of the surface; its own record has a doubt; its sort is unchecked against measurements", "r²SCAN": 284.44, "RPBE": 284.51, "PBEsol": 284.64}, {"member": "bare Ru(0001)", "note": "1s of C in Ru(EtCp)2, bonded to H and 2 C, and to 3 Ru of the surface; its own record has a doubt; its sort is unchecked against measurements", "r²SCAN": 284.51, "RPBE": 284.54, "PBEsol": 284.65}, {"member": "bare Rh(111)", "note": "1s of C in Ru(EtCp)2, bonded to H, 2 C and Ru, and to Rh of the surface; its own record has a doubt; its sort is unchecked against measurements", "r²SCAN": 284.15, "RPBE": 284.21, "PBEsol": 284.32}, {"member": "bare Pd(111)", "note": "1s of C in Ru(EtCp)2, bonded to H and 2 C, and to 2 Pd of the surface; its own record has a doubt; its sort is unchecked against measurements", "r²SCAN": 284.08, "RPBE": 284.13, "PBEsol": 284.23}, {"member": "bare W(110)", "note": "1s of C in Ru(EtCp)2, bonded to H and 2 C, and to 3 W of the surface; its own record has a doubt; its sort is unchecked against measurements", "r²SCAN": 284.54, "RPBE": 284.62, "PBEsol": 284.75}, {"member": "bare Ir(111)", "note": "1s of C in Ru(EtCp)2, bonded to H and 2 C, and to Ir of the surface; its own record has a doubt; its sort is unchecked against measurements", "r²SCAN": 283.7, "RPBE": 283.79, "PBEsol": 283.89}], "agreement": {"margin": 0.1, "all methods": {"on_each_member's_sign": {"agree": 6, "disagree": 0}, "on_each_pair's_order": {"agree": 11, "disagree": 0, "too_close_to_tell": 4}}, "RPBE against r²SCAN": {"on_each_member's_sign": {"agree": 6, "disagree": 0}, "on_each_pair's_order": {"agree": 11, "disagree": 0, "too_close_to_tell": 4}, "mean_difference": 0.0633, "mean_absolute_difference_as_percent_of_the_mean_size": 0.0, "mean_absolute_difference_in_changes_between_members_as_percent_of_their_mean_size": 6.9}, "PBEsol against r²SCAN": {"on_each_member's_sign": {"agree": 6, "disagree": 0}, "on_each_pair's_order": {"agree": 11, "disagree": 0, "too_close_to_tell": 4}, "mean_difference": 0.177, "mean_absolute_difference_as_percent_of_the_mean_size": 0.1, "mean_absolute_difference_in_changes_between_members_as_percent_of_their_mean_size": 9.0}}}, {"quantity": "shift from free Ru(EtCp)2's C bonded to H, 2 C and Ru, in eV", "methods_and_checks": ["Plane-wave PAW DFT in VASP 6.6.1, as the difference of total energies with and without a core hole, corrected on a surface for the hole's periodic images. Each functional takes the same structure, which r²SCAN+rVV10 in our DFT code relaxed, mostly from a learned potential's proposal. Each element's binding energies are tied to one measured line, so the functionals' agreement on their size shows little, and it's their changes between members that test them. The runs have a frozen core, and on our test molecules r²SCAN's 2p shifts of Al, Si, P and S were on average 6 to 7% larger than all-electron PySCF's, by up to 0.6 eV, and some metals' were off by as large a share or more. A small shift whose initial- and final-state parts nearly cancel can be off by a larger one. A member with unlike atoms of an element gives the sort that its note names. Unless the quantity names an element, that atom can be of another element from one member to the next, as the one that binds comes first. Outside metals each face has its own zero, its vacuum level, so a change of binding energy between faces includes that of their potentials, and spectra wouldn't show it as it stands. Members can differ in their site and coverage, and their own records have the known errors."], "members": [{"member": "bare Mo(110)", "note": "1s of C in Ru(EtCp)2, bonded to H and 2 C, and to 3 Mo of the surface; counted from free Ru(EtCp)2's C bonded to H, 2 C and Ru (the one at 289.87 eV in r²SCAN, 1.43, 1.43 and 2.18 Å from its heavy neighbours); its own record has a doubt; its sort is unchecked against measurements", "r²SCAN": -0.79, "RPBE": -0.84, "PBEsol": -0.61}, {"member": "bare Ru(0001)", "note": "1s of C in Ru(EtCp)2, bonded to H and 2 C, and to 3 Ru of the surface; counted from free Ru(EtCp)2's C bonded to H, 2 C and Ru (the one at 289.76 eV in r²SCAN, 1.43, 1.43 and 2.18 Å from its heavy neighbours); its own record has a doubt; its sort is unchecked against measurements", "r²SCAN": -0.21, "RPBE": -0.29, "PBEsol": -0.07}, {"member": "bare Rh(111)", "note": "1s of C in Ru(EtCp)2, bonded to H, 2 C and Ru, and to Rh of the surface; counted from free Ru(EtCp)2's C bonded to H, 2 C and Ru (the one at 289.88 eV in r²SCAN, 1.43, 1.43 and 2.18 Å from its heavy neighbours); its own record has a doubt; its sort is unchecked against measurements", "r²SCAN": -0.59, "RPBE": -0.63, "PBEsol": -0.39}, {"member": "bare Pd(111)", "note": "1s of C in Ru(EtCp)2, bonded to H and 2 C, and to 2 Pd of the surface; counted from free Ru(EtCp)2's C bonded to H, 2 C and Ru (the one at 289.77 eV in r²SCAN, 1.43, 1.43 and 2.18 Å from its heavy neighbours); its own record has a doubt; its sort is unchecked against measurements", "r²SCAN": -0.41, "RPBE": -0.5, "PBEsol": -0.28}, {"member": "bare W(110)", "note": "1s of C in Ru(EtCp)2, bonded to H and 2 C, and to 3 W of the surface; counted from free Ru(EtCp)2's C bonded to H, 2 C and Ru (the one at 289.86 eV in r²SCAN, 1.43, 1.43 and 2.18 Å from its heavy neighbours); its own record has a doubt; its sort is unchecked against measurements", "r²SCAN": -0.4, "RPBE": -0.49, "PBEsol": -0.33}, {"member": "bare Ir(111)", "note": "1s of C in Ru(EtCp)2, bonded to H and 2 C, and to Ir of the surface; counted from free Ru(EtCp)2's C bonded to H, 2 C and Ru (the mean of 3 such atoms, at 289.83 eV in r²SCAN, which lie from 289.76 to 289.88); its own record has a doubt; its sort is unchecked against measurements", "r²SCAN": -0.57, "RPBE": -0.62, "PBEsol": -0.42}], "agreement": {"margin": 0.1, "all methods": {"on_each_member's_sign": {"agree": 5, "disagree": 0, "too_close_to_tell": 1}, "on_each_pair's_order": {"agree": 11, "disagree": 0, "too_close_to_tell": 4}}, "RPBE against r²SCAN": {"on_each_member's_sign": {"agree": 6, "disagree": 0}, "on_each_pair's_order": {"agree": 13, "disagree": 0, "too_close_to_tell": 2}, "mean_difference": -0.0667, "mean_absolute_difference_as_percent_of_the_mean_size": 13.5, "mean_absolute_difference_in_changes_between_members_as_percent_of_their_mean_size": 11.0}, "PBEsol against r²SCAN": {"on_each_member's_sign": {"agree": 5, "disagree": 0, "too_close_to_tell": 1}, "on_each_pair's_order": {"agree": 11, "disagree": 0, "too_close_to_tell": 4}, "mean_difference": 0.145, "mean_absolute_difference_as_percent_of_the_mean_size": 29.3, "mean_absolute_difference_in_changes_between_members_as_percent_of_their_mean_size": 22.3}}}, {"quantity": "shift from free Ru(EtCp)2's C bonded to 3 C and Ru, in eV", "methods_and_checks": ["Plane-wave PAW DFT in VASP 6.6.1, as the difference of total energies with and without a core hole, corrected on a surface for the hole's periodic images. Each functional takes the same structure, which r²SCAN+rVV10 in our DFT code relaxed, mostly from a learned potential's proposal. Each element's binding energies are tied to one measured line, so the functionals' agreement on their size shows little, and it's their changes between members that test them. The runs have a frozen core, and on our test molecules r²SCAN's 2p shifts of Al, Si, P and S were on average 6 to 7% larger than all-electron PySCF's, by up to 0.6 eV, and some metals' were off by as large a share or more. A small shift whose initial- and final-state parts nearly cancel can be off by a larger one. A member with unlike atoms of an element gives the sort that its note names. Unless the quantity names an element, that atom can be of another element from one member to the next, as the one that binds comes first. Outside metals each face has its own zero, its vacuum level, so a change of binding energy between faces includes that of their potentials, and spectra wouldn't show it as it stands. Members can differ in their site and coverage, and their own records have the known errors."], "members": [{"member": "bare Mo(110)", "note": "1s of C in Ru(EtCp)2, bonded to 3 C, and to Mo of the surface; counted from free Ru(EtCp)2's C bonded to 3 C and Ru; its own record has a doubt; its sort is unchecked against measurements", "r²SCAN": -0.76, "RPBE": -0.89, "PBEsol": -0.68}, {"member": "bare Ru(0001)", "note": "1s of C in Ru(EtCp)2, bonded to 3 C, and to Ru of the surface; counted from free Ru(EtCp)2's C bonded to 3 C and Ru; its own record has a doubt; its sort is unchecked against measurements", "r²SCAN": -0.98, "RPBE": -1.05, "PBEsol": -0.84}, {"member": "bare Rh(111)", "note": "1s of C in Ru(EtCp)2, bonded to 3 C, and to Rh of the surface; counted from free Ru(EtCp)2's C bonded to 3 C and Ru; its own record has a doubt; its sort is unchecked against measurements", "r²SCAN": -0.49, "RPBE": -0.57, "PBEsol": -0.37}, {"member": "bare Pd(111)", "note": "1s of C in Ru(EtCp)2, bonded to 3 C, and to Pd of the surface; counted from free Ru(EtCp)2's C bonded to 3 C and Ru; its own record has a doubt; its sort is unchecked against measurements", "r²SCAN": -0.67, "RPBE": -0.78, "PBEsol": -0.56}, {"member": "bare W(110)", "note": "1s of C in Ru(EtCp)2, bonded to 3 C, and to W of the surface; counted from free Ru(EtCp)2's C bonded to 3 C and Ru; its own record has a doubt; its sort is unchecked against measurements", "r²SCAN": -1.25, "RPBE": -1.34, "PBEsol": -1.19}, {"member": "bare Ir(111)", "note": "1s of C in Ru(EtCp)2, bonded to 3 C, and to Ir of the surface; counted from free Ru(EtCp)2's C bonded to 3 C and Ru; its own record has a doubt; its sort is unchecked against measurements", "r²SCAN": -0.31, "RPBE": -0.41, "PBEsol": -0.22}], "agreement": {"margin": 0.1, "all methods": {"on_each_member's_sign": {"agree": 6, "disagree": 0}, "on_each_pair's_order": {"agree": 14, "disagree": 0, "too_close_to_tell": 1}}, "RPBE against r²SCAN": {"on_each_member's_sign": {"agree": 6, "disagree": 0}, "on_each_pair's_order": {"agree": 14, "disagree": 0, "too_close_to_tell": 1}, "mean_difference": -0.0967, "mean_absolute_difference_as_percent_of_the_mean_size": 13.0, "mean_absolute_difference_in_changes_between_members_as_percent_of_their_mean_size": 6.4}, "PBEsol against r²SCAN": {"on_each_member's_sign": {"agree": 6, "disagree": 0}, "on_each_pair's_order": {"agree": 14, "disagree": 0, "too_close_to_tell": 1}, "mean_difference": 0.1, "mean_absolute_difference_as_percent_of_the_mean_size": 13.5, "mean_absolute_difference_in_changes_between_members_as_percent_of_their_mean_size": 8.6}}}, {"quantity": "shift from free Ru(EtCp)2's C bonded to 3 H and C, in eV", "methods_and_checks": ["Plane-wave PAW DFT in VASP 6.6.1, as the difference of total energies with and without a core hole, corrected on a surface for the hole's periodic images. Each functional takes the same structure, which r²SCAN+rVV10 in our DFT code relaxed, mostly from a learned potential's proposal. Each element's binding energies are tied to one measured line, so the functionals' agreement on their size shows little, and it's their changes between members that test them. The runs have a frozen core, and on our test molecules r²SCAN's 2p shifts of Al, Si, P and S were on average 6 to 7% larger than all-electron PySCF's, by up to 0.6 eV, and some metals' were off by as large a share or more. A small shift whose initial- and final-state parts nearly cancel can be off by a larger one. A member with unlike atoms of an element gives the sort that its note names. Unless the quantity names an element, that atom can be of another element from one member to the next, as the one that binds comes first. Outside metals each face has its own zero, its vacuum level, so a change of binding energy between faces includes that of their potentials, and spectra wouldn't show it as it stands. Members can differ in their site and coverage, and their own records have the known errors."], "members": [{"member": "bare Mo(110)", "note": "1s of C in Ru(EtCp)2, bonded to 3 H and C; the mean of 1 at -0.69 and 1 at -0.78 in r²SCAN; counted from free Ru(EtCp)2's C bonded to 3 H and C; its own record has a doubt; its sort is unchecked against measurements", "r²SCAN": -0.73, "RPBE": -0.89, "PBEsol": -0.73}, {"member": "bare Ru(0001)", "note": "1s of C in Ru(EtCp)2, bonded to 3 H and C; counted from free Ru(EtCp)2's C bonded to 3 H and C; its own record has a doubt; its sort is unchecked against measurements", "r²SCAN": -0.4, "RPBE": -0.54, "PBEsol": -0.4}, {"member": "bare Rh(111)", "note": "1s of C in Ru(EtCp)2, bonded to 3 H and C; counted from free Ru(EtCp)2's C bonded to 3 H and C; its own record has a doubt; its sort is unchecked against measurements", "r²SCAN": -0.25, "RPBE": -0.36, "PBEsol": -0.23}, {"member": "bare Ir(111)", "note": "1s of C in Ru(EtCp)2, bonded to 3 H and C; counted from free Ru(EtCp)2's C bonded to 3 H and C; its own record has a doubt; its sort is unchecked against measurements", "r²SCAN": -0.12, "RPBE": -0.25, "PBEsol": -0.13}], "agreement": {"margin": 0.1, "all methods": {"on_each_member's_sign": {"agree": 4, "disagree": 0}, "on_each_pair's_order": {"agree": 5, "disagree": 0, "too_close_to_tell": 1}}, "RPBE against r²SCAN": {"on_each_member's_sign": {"agree": 4, "disagree": 0}, "on_each_pair's_order": {"agree": 6, "disagree": 0}, "mean_difference": -0.135, "mean_absolute_difference_as_percent_of_the_mean_size": 36.0, "mean_absolute_difference_in_changes_between_members_as_percent_of_their_mean_size": 8.1}, "PBEsol against r²SCAN": {"on_each_member's_sign": {"agree": 4, "disagree": 0}, "on_each_pair's_order": {"agree": 5, "disagree": 0, "too_close_to_tell": 1}, "mean_difference": 0.0025, "mean_absolute_difference_as_percent_of_the_mean_size": 2.0, "mean_absolute_difference_in_changes_between_members_as_percent_of_their_mean_size": 4.5}}}, {"quantity": "shift from the substrate's own line, of a surface atom that the species has changed, in eV", "methods_and_checks": ["Plane-wave PAW DFT in VASP 6.6.1, as the difference of total energies with and without a core hole, corrected on a surface for the hole's periodic images. Each functional takes the same structure, which r²SCAN+rVV10 in our DFT code relaxed, mostly from a learned potential's proposal. Each element's binding energies are tied to one measured line, so the functionals' agreement on their size shows little, and it's their changes between members that test them. The runs have a frozen core, and on our test molecules r²SCAN's 2p shifts of Al, Si, P and S were on average 6 to 7% larger than all-electron PySCF's, by up to 0.6 eV, and some metals' were off by as large a share or more. A small shift whose initial- and final-state parts nearly cancel can be off by a larger one. A member with unlike atoms of an element gives the sort that its note names. Unless the quantity names an element, that atom can be of another element from one member to the next, as the one that binds comes first. Outside metals each face has its own zero, its vacuum level, so a change of binding energy between faces includes that of their potentials, and spectra wouldn't show it as it stands. Members can differ in their site and coverage, and their own records have the known errors."], "members": [{"member": "bare Mo(110)", "note": "3d5/2 of surface Mo bonded to 10 Mo, and to 2 C of the species; its own record has a doubt; its sort is unchecked against measurements", "r²SCAN": -0.19, "RPBE": -0.21, "PBEsol": -0.21}, {"member": "bare Ru(0001)", "note": "3d5/2 of surface Ru bonded to 9 Ru, and to 2 C of the species; its own record has a doubt; its sort is unchecked against measurements", "r²SCAN": -0.25, "RPBE": -0.23, "PBEsol": -0.22}, {"member": "bare Rh(111)", "note": "3d5/2 of surface Rh bonded to 9 Rh, and to C and Ru of the species; its own record has a doubt; its sort is unchecked against measurements", "r²SCAN": -0.03, "RPBE": -0.04, "PBEsol": -0.05}, {"member": "bare Pd(111)", "note": "3d5/2 of surface Pd bonded to 9 Pd, and to C of the species; the mean of 1 at 0.23 and 1 at 0.72 in r²SCAN; its own record has a doubt; its sort is unchecked against measurements", "r²SCAN": 0.48, "RPBE": 0.41, "PBEsol": 0.38}, {"member": "bare W(110)", "note": "4f7/2 of surface W bonded to 10 W, and to 3 C of the species; its own record has a doubt; its sort is unchecked against measurements", "r²SCAN": -0.11, "RPBE": -0.11, "PBEsol": -0.11}, {"member": "bare Ir(111)", "note": "4f7/2 of surface Ir bonded to 9 Ir, and to C of the species; its own record has a doubt; its sort is unchecked against measurements", "r²SCAN": -0.39, "RPBE": -0.38, "PBEsol": -0.37}], "agreement": {"margin": 0.1, "all methods": {"on_each_member's_sign": {"agree": 5, "disagree": 0, "too_close_to_tell": 1}, "on_each_pair's_order": {"agree": 12, "disagree": 0, "too_close_to_tell": 3}}, "RPBE against r²SCAN": {"on_each_member's_sign": {"agree": 5, "disagree": 0, "too_close_to_tell": 1}, "on_each_pair's_order": {"agree": 12, "disagree": 0, "too_close_to_tell": 3}, "mean_difference": -0.0117, "mean_absolute_difference_as_percent_of_the_mean_size": 9.0, "mean_absolute_difference_in_changes_between_members_as_percent_of_their_mean_size": 10.8}, "PBEsol against r²SCAN": {"on_each_member's_sign": {"agree": 5, "disagree": 0, "too_close_to_tell": 1}, "on_each_pair's_order": {"agree": 12, "disagree": 0, "too_close_to_tell": 3}, "mean_difference": -0.015, "mean_absolute_difference_as_percent_of_the_mean_size": 13.1, "mean_absolute_difference_in_changes_between_members_as_percent_of_their_mean_size": 15.5}}}, {"quantity": "shift from free Ru(EtCp)2's C bonded to 2 H and 2 C, in eV", "methods_and_checks": ["Plane-wave PAW DFT in VASP 6.6.1, as the difference of total energies with and without a core hole, corrected on a surface for the hole's periodic images. Each functional takes the same structure, which r²SCAN+rVV10 in our DFT code relaxed, mostly from a learned potential's proposal. Each element's binding energies are tied to one measured line, so the functionals' agreement on their size shows little, and it's their changes between members that test them. The runs have a frozen core, and on our test molecules r²SCAN's 2p shifts of Al, Si, P and S were on average 6 to 7% larger than all-electron PySCF's, by up to 0.6 eV, and some metals' were off by as large a share or more. A small shift whose initial- and final-state parts nearly cancel can be off by a larger one. A member with unlike atoms of an element gives the sort that its note names. Unless the quantity names an element, that atom can be of another element from one member to the next, as the one that binds comes first. Outside metals each face has its own zero, its vacuum level, so a change of binding energy between faces includes that of their potentials, and spectra wouldn't show it as it stands. Members can differ in their site and coverage, and their own records have the known errors."], "members": [{"member": "bare Ru(0001)", "note": "1s of C in Ru(EtCp)2, bonded to 2 H and 2 C; counted from free Ru(EtCp)2's C bonded to 2 H and 2 C; its own record has a doubt; its sort is unchecked against measurements", "r²SCAN": -0.66, "RPBE": -0.8, "PBEsol": -0.61}, {"member": "bare Rh(111)", "note": "1s of C in Ru(EtCp)2, bonded to 2 H and 2 C; counted from free Ru(EtCp)2's C bonded to 2 H and 2 C; its own record has a doubt; its sort is unchecked against measurements", "r²SCAN": -0.47, "RPBE": -0.58, "PBEsol": -0.43}, {"member": "bare Pd(111)", "note": "1s of C in Ru(EtCp)2, bonded to 2 H and 2 C; counted from free Ru(EtCp)2's C bonded to 2 H and 2 C; its own record has a doubt; its sort is unchecked against measurements", "r²SCAN": -0.59, "RPBE": -0.74, "PBEsol": -0.57}, {"member": "bare Ir(111)", "note": "1s of C in Ru(EtCp)2, bonded to 2 H and 2 C; counted from free Ru(EtCp)2's C bonded to 2 H and 2 C; its own record has a doubt; its sort is unchecked against measurements", "r²SCAN": -0.49, "RPBE": -0.61, "PBEsol": -0.45}], "agreement": {"margin": 0.1, "all methods": {"on_each_member's_sign": {"agree": 4, "disagree": 0}, "on_each_pair's_order": {"agree": 3, "disagree": 0, "too_close_to_tell": 3}}, "RPBE against r²SCAN": {"on_each_member's_sign": {"agree": 4, "disagree": 0}, "on_each_pair's_order": {"agree": 3, "disagree": 0, "too_close_to_tell": 3}, "mean_difference": -0.13, "mean_absolute_difference_as_percent_of_the_mean_size": 23.5, "mean_absolute_difference_in_changes_between_members_as_percent_of_their_mean_size": 20.9}, "PBEsol against r²SCAN": {"on_each_member's_sign": {"agree": 4, "disagree": 0}, "on_each_pair's_order": {"agree": 3, "disagree": 0, "too_close_to_tell": 3}, "mean_difference": 0.0375, "mean_absolute_difference_as_percent_of_the_mean_size": 6.8, "mean_absolute_difference_in_changes_between_members_as_percent_of_their_mean_size": 13.4}}}]}